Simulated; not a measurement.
{"title": "On fluorinated rutile SnO₂(110), with 9.3 F per nm², one Sn atom takes 1 NMe₂ in exchange for the surface's halide", "sort": "ligand exchange", "process": "A model of a step in thermal atomic layer etching. Materials and reagents are varied systematically, so this pair needn't be a known or workable etch.", "surface": "fluorinated rutile SnO₂(110), with 9.3 F per nm². The reacting atom is one of the top Sn atoms, chosen for its bonds to F. It starts with 5 O and 1 F as neighbours, of which 1 F is terminal.", "notation": "Each energy is that of its equation's right side less the left, so it's negative where energy is released. What isn't in square brackets is a gas. NMe₂ is dimethylamide.", "series": [{"series": "On fluorides and fluorinated surfaces, a metal atom takes 1 NMe₂ in exchange for the surface's halide", "what_changes": "the surface", "here": "fluorinated rutile SnO₂(110), with 9.3 F per nm²"}, {"series": "On fluorinated rutile SnO₂(110), with 9.3 F per nm², one Sn atom takes 1 of an anionic ligand in exchange for the surface's halide", "what_changes": "the ligand", "here": "NMe₂"}, {"series": "On fluorinated rutile SnO₂(110), with 9.3 F per nm², one Sn atom takes one NMe₂ after another", "what_changes": "their number", "here": 1}], "method": {"slab": "The slab was cut from the bulk crystal, with 4 trilayers, of which the lowest 2 are held. Some of the top layer's O were each exchanged for two F, at places that were sought with the learned potential PET-MAD and ranked in r²SCAN+rVV10. Its back has the same ending, which is held too. For this record DFT relaxed all but the 78 held atoms of the slab's 156 (Sn₄₈O₈₄F₂₄), in a periodic cell of 11.71 by 11.71 Å at 70° (1.29 nm²) that is 35 Å high.", "dft": "Plane-wave PAW DFT in our DFT code, with a cutoff of 570 eV (around which the plane waves fade out), the Γ point alone, Gaussian smearing of 0.02 eV and a dipole correction. Each gas is one molecule in a box, at the same cutoff. Structures were converged on r²SCAN+rVV10's own forces, to 0.03 eV/Å unless a doubt says otherwise, by our optimiser, in which a learned potential only chooses the next point. Each energy is then a single point with a search for lower electronic states, magnetic ones included. The values in HSE06-D3(BJ), rev-vdW-DF2, RPBE and ωB97M-V are such single points on r²SCAN+rVV10's structures, and not those methods' own minima or saddles. RPBE has no dispersion term, so can put a state that dispersion binds, as it does a large adsorbed molecule, far too high.", "search": "Each changed surface was searched with the potential PET-MAD-S 1.6, learned from r²SCAN without spin, with D3(BJ) added, in 144 to 768 relaxations from random starts, short hot dynamics, ligands placed anew and hops of anions. Only forms in which every ligand is whole and bonded to the reacting atom, and no other metal atom has moved by over 1.6 Å, were counted. Those counts include a deeper search, from new starts and with more moves of anions, for the surface without its Sn atom and 4 F. The vacancy was also searched without the limit on moves, which gained 0.1 eV at most. Molecules' shapes and spins were searched with the learned potential OrbMol-v2. DFT relaxed the lowest one or few of each, and its own lowest is given. A lower form may exist."}, "known_errors": ["This sort missed our check against the temperatures at which chlorosilanes and TiCl₄ begin to etch fluoride powders, which tests only an order. Over 17 cases, the energy of an atom's whole removal from one flat face in r²SCAN+rVV10 put 28 of 38 like pairs (74%) in the measured order, where the mark was 75% and chance gives 50%. Those cases rest on seven slabs, and no other ligand or sort of surface was tested.", "A search with twice the effort and another seed led DFT to a form of one of the changed surfaces over 0.1 eV lower in 11 of 46 repeated cases (by up to 1.33 eV). Those repeats were made without any deeper search. On halides, slabs with 1.5 to 2.1 times the atoms changed 12 cases' energies by 0.076 eV on average (2.1% of their mean size), and by at most 0.22. VASP, on the same structures and where it found the same total moments, changed 26 cases' energies by 0.035 eV on average (1.3% of their mean size), and by at most 0.18. A finer k-mesh changed 24 cases' energies by 0.007 eV on average (0.2% of their mean size), and by at most 0.08.", "With two or more ligands on the atom, one search alone can miss a far lower form. ", "Molecules and crystals passed our check of the changes between like cases, against measured or tabulated enthalpies, which include the vibrations that these energies lack. r²SCAN+rVV10's mean errors, with their shares of the enthalpies' mean size, were 0.17 eV (5%) for 19 sublimations of halides, 0.10 eV (9%) for 13 gaseous dimers and adducts, 0.31 eV (33%) for 9 gas reactions that each exchange two to four F for Cl (half of it from InF₃ alone) and 0.33 eV (35%) for 4 reactions that form gaseous acetylacetonates. In the first two groups its values mostly lie above the enthalpies. On r²SCAN+rVV10's structures the four shares were 4, 8, 50 and 52% in HSE06-D3(BJ); 11, 10, 39 and 46% in rev-vdW-DF2; 43, 42, 41 and 53% in RPBE; 4, 5, 35 and 24% in ωB97M-V.", "Energies are electronic ones, extrapolated to no smearing, with no zero-point, thermal or entropy terms and no spin–orbit coupling. They hold for this slab and coverage, and the slab's size wasn't varied for this case.", "These are differences between minima. No barrier was calculated, nor any decomposition of the ligands, and each gas is the one written molecule, though some would condense or form larger ones."], "doubts": ["Binding on this face changes with the number of layers. On the bare slab, split water is bound about 0.1 eV (6%) more weakly than with five or six.", "Some of these results are doubtful; see the notes after them."], "values": [{"quantity": "energy to take up the last ligand from its acid", "definition": "[the starting surface] + HNMe₂ → [the surface with 1 NMe₂ on its Sn atom and 1 F fewer] + HF", "eV": {"r²SCAN+rVV10": -0.14, "HSE06-D3(BJ)": -0.03, "rev-vdW-DF2": -0.47, "RPBE": 0.08}, "agreement": "The 3 methods with dispersion agree on the sign, and span 0.44 eV, at least twice the size of r²SCAN+rVV10's value. RPBE, without dispersion, has the opposite sign to r²SCAN+rVV10."}, {"quantity": "energy for the atom to leave with its ligands", "definition": "[the surface with 1 NMe₂ on its Sn atom and 1 F fewer] → [the surface without its Sn atom and 4 F] + SnF₃(NMe₂)", "eV": {"r²SCAN+rVV10": 6.42, "HSE06-D3(BJ)": 6.01, "rev-vdW-DF2": 5.41, "RPBE": 2.98}, "agreement": "The 3 methods with dispersion agree on the sign, and span 1.01 eV, or 16% of r²SCAN+rVV10's value. RPBE, without dispersion, has the same sign as r²SCAN+rVV10."}, {"quantity": "energy for the atom to leave as its plain halide", "definition": "[the starting surface] → [the surface without its Sn atom and 4 F] + SnF₄", "eV": {"r²SCAN+rVV10": 5.96, "HSE06-D3(BJ)": 5.73, "rev-vdW-DF2": 4.69, "RPBE": 2.67, "ωB97M-V": 5.98}, "agreement": "The 4 methods with dispersion agree on the sign, and span 1.29 eV, or 22% of r²SCAN+rVV10's value. RPBE, without dispersion, has the same sign as r²SCAN+rVV10."}, {"quantity": "energy of the whole removal from this site", "definition": "[the starting surface] + HNMe₂ → [the surface without its Sn atom and 4 F] + SnF₃(NMe₂) + HF", "eV": {"r²SCAN+rVV10": 6.28, "HSE06-D3(BJ)": 5.98, "rev-vdW-DF2": 4.94, "RPBE": 3.06, "ωB97M-V": 6.27}, "agreement": "The 4 methods with dispersion agree on the sign, and span 1.34 eV, or 21% of r²SCAN+rVV10's value. RPBE, without dispersion, has the same sign as r²SCAN+rVV10."}, {"quantity": "energy to take up the last ligand from another reagent", "definition": "[the starting surface] + Ga(NMe₂)₃ → [the surface with 1 NMe₂ on its Sn atom and 1 F fewer] + GaF(NMe₂)₂", "eV": {"r²SCAN+rVV10": -0.88, "HSE06-D3(BJ)": -0.71, "rev-vdW-DF2": -1.16, "RPBE": -0.83}, "agreement": "The 3 methods with dispersion agree on the sign, and span 0.45 eV, or 51% of r²SCAN+rVV10's value. RPBE, without dispersion, has the same sign as r²SCAN+rVV10."}, {"quantity": "energy of the whole removal from this site by that reagent", "definition": "[the starting surface] + Ga(NMe₂)₃ → [the surface without its Sn atom and 4 F] + SnF₃(NMe₂) + GaF(NMe₂)₂", "eV": {"r²SCAN+rVV10": 5.55, "HSE06-D3(BJ)": 5.3, "rev-vdW-DF2": 4.25, "RPBE": 2.15, "ωB97M-V": 5.57}, "agreement": "The 4 methods with dispersion agree on the sign, and span 1.32 eV, or 24% of r²SCAN+rVV10's value. RPBE, without dispersion, has the same sign as r²SCAN+rVV10."}], "notes": ["HSE06-D3(BJ)'s values are less sure, since the program warned of the surface with 1 NMe₂ on its Sn atom and 1 F fewer (gap may close)."], "states": {"about": "All of these are r²SCAN+rVV10's, unless a key names another method. An atom's number is its place in the cell, and a bonded neighbour is any atom within about 1.3 times the sum of the covalent radii. Atoms' moments are Hirshfeld's. A slab's gap and edges are those of the whole thin slab at its k-points, surface states and underside included, so they aren't the material's own. Where a molecule has no bound empty level, its LUMO is a state of its box. The dipole is the whole cell's, and is positive where its positive end is on top. Numbers differ from state to state. Positions are those of the reacting atom, its ligands and their bonded neighbours, or of the atoms around a vacancy, with the vacuum along +z.", "each": [{"state": "the starting surface", "formula": "Sn₄₈O₈₄F₂₄", "bonded_neighbours_Å": {"Sn139": "F151 1.90, O109 2.09, O123 2.09, O131 2.09, O127 2.09, O121 2.09"}, "bonds_that_tie_it_to_the_surface_Å": {"Sn139": [2.09, 2.09, 2.09, 2.09, 2.09]}, "bader_charges_e": {"Sn139": 2.65}, "gap_eV": {"r²SCAN+rVV10": 2.17, "HSE06-D3(BJ)": 3.29}, "band_edges_from_the_vacuum_eV": {"r²SCAN+rVV10": {"highest_filled": -9.93, "lowest_empty": -7.76}, "HSE06-D3(BJ)": {"highest_filled": -10.93, "lowest_empty": -7.64}}, "dipole_e_Å": -0.01, "positions_Å": "O109 7.16 0.92 16.07; O121 9.24 0.74 18.04; O123 6.62 -1.09 18.04; O127 5.08 1.10 18.04; O131 7.70 2.94 18.04; Sn139 7.16 0.92 18.15; F151 7.16 0.92 20.05"}, {"state": "the surface with 1 NMe₂ on its Sn atom and 1 F fewer", "formula": "Sn₄₈C₂H₆NO₈₄F₂₃", "other_starts_relaxed_by_dft_lie_higher_by_eV": [0.0], "bonded_neighbours_Å": {"Sn139": "O109 2.06, O127 2.07, O121 2.07, O123 2.07, O131 2.07, N156 2.22"}, "bonds_that_tie_it_to_the_surface_Å": {"Sn139": [2.06, 2.07, 2.07, 2.07, 2.07]}, "ligands'_bonds_to_metal_atoms_Å": ["NMe₂: N156–Sn139 2.22"], "rise_from_its_starting_place_Å": -0.01, "bader_charges_e": {"Sn139": 2.55, "N156": -0.96, "sum over the ligands": 0.22}, "moments_muB": {"cell": 1.73, "N156": 0.7}, "gap_eV": {"r²SCAN+rVV10": 0.03, "HSE06-D3(BJ)": 0.17}, "band_edges_from_the_vacuum_eV": {"HSE06-D3(BJ)": {"highest_filled": -6.01, "lowest_empty": -5.84}}, "dipole_e_Å": 1.5, "positions_Å": "O109 7.16 0.92 16.09; O121 9.23 0.73 18.14; O123 6.63 -1.08 18.13; O127 5.10 1.11 18.14; O131 7.69 2.93 18.13; Sn139 7.16 0.92 18.14; N156 7.16 0.92 20.37; C157 7.30 -0.28 21.15; C158 7.02 2.12 21.15; H159 7.01 -1.16 20.59; H160 6.70 -0.20 22.06; H161 8.36 -0.36 21.44; H162 7.31 3.00 20.59; H163 7.62 2.04 22.06; H164 5.96 2.20 21.44"}, {"state": "HNMe₂", "formula": "C₂H₇N", "bonded_neighbours_Å": {"H1": "N2 1.01"}, "bader_charges_e": {"H1": 0.34, "N2": -1.03}}, {"state": "HF", "formula": "HF", "bonded_neighbours_Å": {"H1": "F2 0.92"}, "bader_charges_e": {"H1": 0.72, "F2": -0.72}}, {"state": "the surface without its Sn atom and 4 F", "formula": "Sn₄₇O₈₄F₂₀", "other_starts_relaxed_by_dft_lie_higher_by_eV": [0.21, 0.46], "bonded_neighbours_Å": {"O109": "Sn85 1.97, Sn90 1.98", "O121": "Sn135 1.94, Sn143 1.95", "O131": "Sn136 1.94, Sn143 1.95", "O123": "Sn139 1.95, Sn133 1.95", "O127": "Sn139 1.95, Sn134 1.95", "Sn139": "O123 1.95, O127 1.95, O110 2.01, O126 2.16, O129 2.16", "Sn143": "O131 1.95, O121 1.95, O111 2.01, O122 2.11, O132 2.11", "Sn133": "O123 1.95, O128 2.04, O117 2.05, O115 2.06, F144 2.09, F149 2.15"}, "gap_eV": {"r²SCAN+rVV10": 1.68, "HSE06-D3(BJ)": 2.74}, "dipole_e_Å": 1.01, "positions_Å": "O109 7.17 0.92 16.01; O121 9.44 0.78 18.42; O123 6.51 -1.29 18.44; O127 4.86 1.07 18.44; O131 7.81 3.11 18.42; Sn133 7.75 -2.73 18.02; Sn139 4.66 -0.83 18.03; Sn143 9.67 2.67 18.02"}, {"state": "SnF₃(NMe₂)", "formula": "SnC₂H₆NF₃", "bonded_neighbours_Å": {"Sn1": "F3 1.90, F4 1.90, F2 1.91, N5 1.99"}, "bader_charges_e": {"Sn1": 2.52, "F2": -0.71, "F3": -0.71, "F4": -0.71, "N5": -1.2}, "homo_lumo_gap_eV": {"r²SCAN+rVV10": 3.29, "HSE06-D3(BJ)": 4.34}, "positions_Å": "Sn1 8.19 8.92 9.55; F2 9.18 8.16 11.00; F3 6.38 8.58 10.01; F4 8.50 10.79 9.70; N5 8.53 8.33 7.68; C6 8.14 6.96 7.34; C7 9.80 8.73 7.08; H8 7.18 6.71 7.80; H9 8.88 6.21 7.62; H10 8.00 6.91 6.25; H11 10.05 9.75 7.36; H12 9.69 8.70 5.99; H13 10.63 8.07 7.35"}, {"state": "SnF₄", "formula": "SnF₄", "bonded_neighbours_Å": {"Sn1": "F5 1.88, F4 1.88, F2 1.88, F3 1.88"}, "bader_charges_e": {"Sn1": 2.72, "F5": -0.68}}, {"state": "Ga(NMe₂)₃", "formula": "GaC₆H₁₈N₃", "bonded_neighbours_Å": {"Ga1": "N11 1.81, N20 1.81, N2 1.81"}, "bader_charges_e": {"Ga1": 1.65, "N20": -1.27}}, {"state": "GaF(NMe₂)₂", "formula": "GaC₄H₁₂N₂F", "bonded_neighbours_Å": {"Ga1": "F2 1.76, N3 1.79, N12 1.79"}, "bader_charges_e": {"Ga1": 1.75, "F2": -0.75, "N12": -1.28}}]}, "notes_on_the_results": {"doubts": ["In the surface with 1 NMe₂ on its Sn atom and 1 F fewer one NMe₂ is more a radical than an anion, with a Bader charge of +0.2 and a moment of 1.0 μB.", "In the surface with 1 NMe₂ on its Sn atom and 1 F fewer, the moment of N156 (now 0.7 μB) has changed size, so electrons have moved or paired, which the equation doesn't show.", "In the surface with 1 NMe₂ on its Sn atom and 1 F fewer the gap has closed, or nearly, so electrons have probably moved in a way that this functional and cell describe poorly."]}, "run_times": ["r²SCAN+rVV10 relaxation in our DFT code, with the learned potential PET-MAD choosing the steps, 10 runs (151 to 164 atoms): 72 to 1,263 s each on 16 vCPUs (AMD EPYC, Intel Xeon).", "r²SCAN+rVV10 single point in our DFT code, with a search for lower electronic states, 10 runs (151 to 164 atoms): 98 to 1,252 s each on 16 vCPUs (AMD EPYC, AMD EPYC 9755, Intel Xeon).", "search for low forms with the learned potential PET-MAD and D3(BJ), 5 runs (151 to 164 atoms): 1,730 to 5,797 s each on 16 vCPUs (AMD EPYC, Intel Xeon).", "search for low forms with the learned potential PET-MAD and D3(BJ) (156 atoms): 2,001 s on 32 vCPUs (Intel Xeon).", "rev-vdW-DF2 single point in our DFT code, with a search for lower electronic states, 4 runs (151 to 164 atoms): 67 to 447 s each on 16 vCPUs (AMD EPYC, Intel Xeon).", "RPBE single point in our DFT code, with a search for lower electronic states, 4 runs (151 to 164 atoms): 55 to 154 s each on 16 vCPUs (AMD EPYC, Intel Xeon).", "HSE06-D3(BJ) single point in our DFT code, with a search for lower electronic states (156 atoms): 15 s on one H200.", "ωB97M-V single point in our DFT code, with a search for lower electronic states (156 atoms): 35 s on one H200.", "HSE06-D3(BJ) single point in our DFT code, with a search for lower electronic states (164 atoms): 26 s on one H100.", "search for a molecule's low forms with the learned potential OrbMol-v2, 6 runs (2 to 28 atoms): 13 to 105 s each on 8 vCPUs (AMD EPYC, Intel Xeon).", "r²SCAN+rVV10 relaxation of a molecule in our DFT code, with the learned potential OrbMol-v2 choosing the steps, 6 runs (2 to 28 atoms): 12 to 39 s each on 16 vCPUs (AMD EPYC).", "r²SCAN+rVV10 single point of a molecule in our DFT code, with a search for lower electronic states, 4 runs (2 to 13 atoms): 32 to 59 s each on 8 vCPUs (AMD EPYC, Intel Xeon).", "rev-vdW-DF2 single point of a molecule in our DFT code, with a search for lower electronic states, 4 runs (2 to 13 atoms): 18 to 116 s each on 8 vCPUs (AMD EPYC, Intel Xeon).", "RPBE single point of a molecule in our DFT code, with a search for lower electronic states, 4 runs (2 to 13 atoms): 9 to 68 s each on 8 vCPUs (AMD EPYC, Intel Xeon).", "HSE06-D3(BJ) single point of a molecule in our DFT code, with a search for lower electronic states, 2 runs (2 to 10 atoms): 19 to 29 s each on 8 vCPUs (AMD EPYC).", "ωB97M-V single point of a molecule in our DFT code, with a search for lower electronic states, 2 runs (2 to 10 atoms): 66 to 83 s each on 8 vCPUs (AMD EPYC).", "HSE06-D3(BJ) single point in our DFT code, with a search for lower electronic states, 2 runs (151 atoms): 732 to 964 s each on 16 vCPUs (AMD EPYC, Intel Xeon).", "ωB97M-V single point in our DFT code, with a search for lower electronic states, 2 runs (151 atoms): 1,204 to 1,850 s each on 16 vCPUs (AMD EPYC, Intel Xeon).", "HSE06-D3(BJ) single point of a molecule in our DFT code, with a search for lower electronic states (13 atoms): 283 s on 16 vCPUs (Intel Xeon).", "ωB97M-V single point of a molecule in our DFT code, with a search for lower electronic states (13 atoms): 129 s on 16 vCPUs (Intel Xeon).", "HSE06-D3(BJ) single point of a molecule in our DFT code, with a search for lower electronic states, 3 runs (5 to 28 atoms): 10 to 15 s each on one H200.", "ωB97M-V single point of a molecule in our DFT code, with a search for lower electronic states, 3 runs (5 to 28 atoms): 13 to 29 s each on one H200.", "r²SCAN+rVV10 single point of a molecule in our DFT code, with a search for lower electronic states, 2 runs (20 to 28 atoms): 36 to 44 s each on 16 vCPUs (AMD EPYC).", "rev-vdW-DF2 single point of a molecule in our DFT code, with a search for lower electronic states, 2 runs (20 to 28 atoms): 24 s each on 16 vCPUs (AMD EPYC).", "RPBE single point of a molecule in our DFT code, with a search for lower electronic states, 2 runs (20 to 28 atoms): 15 to 16 s each on 16 vCPUs (AMD EPYC)."]}